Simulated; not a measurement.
{"formula": "BaIrAuBi2", "space_group": "P2_1/m", "property": "orbital make-up of the electronic states", "method": {"name": "r²SCAN+rVV10, with Löwdin's projections of the states", "program": "our DFT code", "known_error": "In our tests on 61 crystals, our DFT code and VASP agreed within 0.05 eV on a centre and 1 point on a share nine times in ten, but another choice of orbitals often changes a share by 10 to 60% of itself, and typically moves a centre by 0.1 eV, or by 0.3 for an early metal's d and 0.7 for a metal's p."}, "notes": ["Our DFT code projects the states on free atoms' orbitals, made orthogonal by Löwdin's method, and our own script averages over energy, so counts and shares are approximate.", "A shell's centre is the mean energy of the middle 80% of its filled states, over all its element's atoms, and its marks are the means around their 10% and 90% points. Its count includes its share of the bonds, so a formally empty shell has one too.", "Energies are from the Fermi level, and states are counted down to −12 eV, or −17 for Ba 5p, Bi 6s and Bi 6p. A shell may have gaps between its marks, so its centre is a mean and needn't be a level. Weight in a distant band can pull a mark far out, and the centre too.", "Densities of states are of both spins, and are converged to about 5%, except beside narrow peaks and in dips. Those at the Fermi level are averaged over about 0.1 eV, so beside a steep edge they take in its tail.", "The rest of the states lies in shells that aren't named, such as most elements' outer s, or in no orbital, as between the atoms. Most metals' empty p shells aren't projected on, so their neighbours' counts and shares take in part of that weight.", "The empty d shell of Ba is projected on for the shares, and not for the counts.", "The d shell of Ba is wide enough to take in part of the neighbours' states, so its weight at the Fermi level can be too high."], "values": {"filled_shells": {"Ba 5p": {"electrons_per_atom": 6.0, "centre_eV": -13.66, "lower_mark_eV": -13.9, "upper_mark_eV": -12.9}, "Ir 5d": {"electrons_per_atom": 8.3, "centre_eV": -2.32, "lower_mark_eV": -4.2, "upper_mark_eV": -0.9}, "Au 5d": {"electrons_per_atom": 9.8, "centre_eV": -4.42, "lower_mark_eV": -5.3, "upper_mark_eV": -3.1}, "Bi 6s": {"electrons_per_atom": 1.8, "centre_eV": -11.22, "lower_mark_eV": -12.5, "upper_mark_eV": -6.1}, "Bi 6p": {"electrons_per_atom": 3.6, "centre_eV": -3.22, "lower_mark_eV": -5.8, "upper_mark_eV": -0.6}}, "states_at_the_fermi_level_per_eV_per_atom": 0.47, "mean_states_per_eV_per_atom_in_ranges_from_the_fermi_level": {"−1.5 to 0 eV": 0.63, "−0.3 to 0 eV": 0.53, "0 to 0.3 eV": 0.43, "0 to 1.5 eV": 0.33}, "shares_at_the_fermi_level_percent": {"Bi 6p": 37, "Ir 5d": 31, "Ba 5d": 13, "Bi 6s": 5, "Au 5d": 4, "the rest": 10}, "states_at_the_fermi_level_per_eV_per_atom_of_its_element": {"Ba 5d": 0.31, "Ir 5d": 0.72, "Au 5d": 0.086, "Bi 6s": 0.057, "Bi 6p": 0.43}}, "structure": {"cell": {"a": 4.957, "b": 4.916, "c": 10.847, "beta": 91.35}, "sites": [["Ba", "2e", 0.2374, 0.25, 0.2462], ["Ir", "2e", 0.2551, 0.25, 0.6112], ["Au", "2e", 0.7947, 0.25, 0.9997], ["Bi", "2e", 0.2872, 0.25, 0.8578], ["Bi", "2e", 0.7495, 0.25, 0.5008]], "relaxed_in": "r²SCAN+rVV10", "starting_structure": "a calculated one from the Open Quantum Materials Database"}, "ground_state": {"method": "r²SCAN+rVV10", "program": "our DFT code", "energy_above_hull_meV_per_atom": 109, "magnetic_order": "none"}, "notes_on_the_results": {"notes": ["Within 1.5 eV of the Fermi level the density of states, per eV and atom and averaged over about 0.1 eV, is highest (0.83) at the lower end of that range. Within 1.5 eV of the Fermi level it is lowest (0.23) at +1.20 eV.", "These states are calculated without spin–orbit coupling, which would split Au 5d, Ba 5p, Bi 6p and Ir 5d."]}, "run_times": {"this_property": ["Our DFT code, r²SCAN+rVV10 single point with density of states, 2 runs (10 atoms, 196 k-points, 1,092-point k-mesh for the density of states): 56 to 79 s each on 16 vCPUs (Intel Xeon).", "Of these, the runs added for the analysis of the shells (methods run: r²SCAN+rVV10) used 15 vCPU-minutes.", "Of these, the runs added for the analysis of the Fermi level (methods run: r²SCAN+rVV10) used 21 vCPU-minutes.", "A calculation may also rest on runs that weren't added for it."]}}